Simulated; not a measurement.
{"material": "amorphous Sc₀.₈Er₀.₂O₁.₅ on Si", "family": "amorphous insulators on silicon, germanium and other cubic channels", "design": {"channel": "Si", "host": "Sc", "guest": "Er", "share": 0.2, "nitrogen": 0}, "what": "one cell of amorphous Sc₀.₈Er₀.₂O₁.₅", "formula": "Er8Sc32O60", "method": "Quenched from the melt with the learned potential PET-MAD, which also gave the vibrations, and relaxed with its cell in r²SCAN (our DFT code). The gap with vibrations is from one snapshot, so its difference from the gap at rest is noisy. A gap is at Γ. It passes over one filled level for every 20 anions, and up to as many empty ones that are spread over fewer than ten atoms. The optical permittivity is from r²SCAN in VASP.", "check_against_measurements": {"summary": "This method failed its check, against internal photoemission from one group on 12 channels and photoemission from seven groups on silicon. Between channels, a change in the insulator's conduction edge over the channel's valence edge was 0.68 eV off (root mean square), where 0.5 was allowed and predicting no change gives 0.70. A change of insulator was 0.69 eV off for electrons, against 0.64, and 0.87 for holes, against 0.92. Without silica, both were about twice as far off as predicting no change. Against internal photoemission, the conduction edges of insulators other than silica lay 0.5 eV too low on silicon, on average, and 0.5 eV too high on germanium. Barriers for holes were 0.7 eV too high on average, and Al₂O₃'s and HfO₂'s on silicon 0.9 to 2.3 eV too high. Nine of the alloy channels weren't compared, SiGe among them. The channel's gap, which the barrier for electrons subtracts, is unchecked, as are the density, the permittivity and the bonds.", "properties": {}}, "known_limit": "Where our DFT code holds a lanthanide's 4f shell in the core, it uses pslibrary's PAW files with an added f projector. That projector was set by agreement with VASP, so a repeat in VASP isn't wholly independent.", "caveats": ["The learned potential treated Er as Y. DFT has Er with its 4f shell in the core, so the edges leave out any 4f levels.", "By our own rule, a cell is partly crystallised if its cations' strongest Bragg peak is over half a perfect crystal's. Glassy ones have 0.15 to 0.4 of it, and some lie between.", "The hybrid's gaps of these glasses can miss those of real films by about 2 eV either way. Silica's is 9.9 eV against a measured 8.9 (Afanas'ev and Stesmans, 2000)."], "quench_ps": 13.8, "partly_crystallised": false, "gap_ev": {"r2scan": 4.507, "hse06": 5.619, "dielectric_dependent_pbe0": 6.431, "dielectric_dependent_pbe0_with_vibrations": 5.881}, "cations": {"Er": {"anions_around": 5.875, "median_bond_angstrom": 2.218}, "Sc": {"anions_around": 5.531, "median_bond_angstrom": 2.089}}, "largest_force_left_ev_angstrom": 0.044, "structure_from_learned_potential": {"lattice_angstrom": [[11.153, 0.0, 0.0], [0.0, 11.153, 0.0], [0.0, 0.0, 11.153]], "sites_fractional": [["O", 0.3462, 0.4199, 0.8056], ["Sc", 0.015, 0.2812, 0.6137], ["Sc", 0.7602, 0.9278, 0.1911], ["O", 0.808, 0.4168, 0.4157], ["Er", 0.8038, 0.2169, 0.3754], ["O", 0.1279, 0.4344, 0.9842], ["Sc", 0.956, 0.4477, 0.1036], ["Er", 0.4711, 0.3534, 0.4015], ["O", 0.9215, 0.4189, 0.673], ["Sc", 0.7123, 0.4513, 0.2519], ["Sc", 0.1684, 0.5703, 0.3564], ["O", 0.7026, 0.2324, 0.6618], ["O", 0.0801, 0.8669, 0.5277], ["O", 0.6779, 0.5446, 0.7035], ["O", 0.982, 0.669, 0.6271], ["Sc", 0.1512, 0.7235, 0.6528], ["O", 0.1917, 0.0197, 0.7059], ["O", 0.999, 0.6452, 0.386], ["Sc", 0.0941, 0.037, 0.5567], ["O", 0.4588, 0.0441, 0.1162], ["O", 0.7123, 0.7673, 0.8698], ["Sc", 0.9241, 0.7866, 0.4964], ["O", 0.7225, 0.0661, 0.4821], ["O", 0.9833, 0.1923, 0.45], ["O", 0.4729, 0.037, 0.6216], ["O", 0.3502, 0.2912, 0.0391], ["O", 0.3188, 0.4372, 0.3097], ["O", 0.5679, 0.4746, 0.1222], ["O", 0.8231, 0.8364, 0.3421], ["Sc", 0.5793, 0.1294, 0.2228], ["Sc", 0.43, 0.8966, 0.2369], ["Sc", 0.2745, 0.5718, 0.9079], ["O", 0.3038, 0.6871, 0.3065], ["O", 0.0696, 0.6828, 0.1462], ["O", 0.8945, 0.0726, 0.9702], ["O", 0.7871, 0.649, 0.5158], ["Sc", 0.3747, 0.0893, 0.4739], ["O", 0.933, 0.5963, 0.8863], ["Sc", 0.12, 0.276, 0.3638], ["Sc", 0.3606, 0.9565, 0.7389], ["O", 0.4242, 0.153, 0.8366], ["O", 0.5713, 0.5293, 0.3532], ["O", 0.8535, 0.326, 0.1837], ["Sc", 0.2389, 0.7377, 0.1258], ["Er", 0.5452, 0.7647, 0.9628], ["O", 0.7755, 0.1019, 0.2111], ["Sc", 0.7747, 0.0596, 0.6569], ["Sc", 0.9161, 0.707, 0.231], ["Er", 0.0448, 0.0417, 0.8453], ["O", 0.4145, 0.2688, 0.5695], ["Sc", 0.9194, 0.5227, 0.5043], ["Sc", 0.23, 0.3945, 0.1398], ["O", 0.6869, 0.0362, 0.817], ["Sc", 0.8146, 0.2061, 0.0526], ["O", 0.8771, 0.8242, 0.0887], ["O", 0.083, 0.4428, 0.2423], ["Sc", 0.2759, 0.2584, 0.8669], ["Sc", 0.6176, 0.5949, 0.5168], ["O", 0.6267, 0.2058, 0.044], ["O", 0.2065, 0.1504, 0.472], ["O", 0.8346, 0.5639, 0.1722], ["O", 0.9564, 0.1102, 0.6758], ["Sc", 0.6755, 0.893, 0.4553], ["Sc", 0.033, 0.4551, 0.8314], ["O", 0.4422, 0.6295, 0.8691], ["O", 0.4321, 0.1677, 0.327], ["Er", 0.2633, 0.4457, 0.623], ["O", 0.1843, 0.1246, 0.9453], ["Sc", 0.5202, 0.3475, 0.0111], ["Er", 0.7598, 0.374, 0.7798], ["Sc", 0.524, 0.197, 0.692], ["Er", 0.2705, 0.0983, 0.1131], ["Sc", 0.5474, 0.0509, 0.9459], ["Sc", 0.7948, 0.9194, 0.9224], ["O", 0.7979, 0.8749, 0.6056], ["O", 0.4714, 0.7449, 0.1466], ["O", 0.9601, 0.8592, 0.8456], ["O", 0.5497, 0.7577, 0.4915], ["Sc", 0.0071, 0.7351, 0.9705], ["O", 0.1008, 0.4093, 0.4969], ["O", 0.165, 0.5658, 0.756], ["Sc", 0.4434, 0.5797, 0.2187], ["O", 0.138, 0.3087, 0.7399], ["O", 0.2284, 0.6231, 0.5236], ["O", 0.6029, 0.9489, 0.2919], ["O", 0.6571, 0.9317, 0.0414], ["Er", 0.816, 0.6915, 0.732], ["O", 0.5768, 0.3645, 0.8424], ["O", 0.3176, 0.805, 0.6526], ["O", 0.8831, 0.3484, 0.9384], ["O", 0.4571, 0.5146, 0.5822], ["Sc", 0.505, 0.5092, 0.7585], ["O", 0.2614, 0.9088, 0.1625], ["O", 0.1897, 0.7315, 0.9476], ["Sc", 0.366, 0.7581, 0.485], ["O", 0.367, 0.9195, 0.4074], ["O", 0.6307, 0.2893, 0.3025], ["O", 0.3117, 0.5584, 0.0902], ["O", 0.4477, 0.9112, 0.8879], ["O", 0.1694, 0.2285, 0.2053]]}, "structure_after_r2scan": {"lattice_angstrom": [[11.122, 0.09, -0.122], [0.09, 11.152, 0.111], [-0.122, 0.111, 11.031]], "sites_fractional": [["O", 0.3533, 0.4197, 0.8138], ["Sc", 0.0183, 0.2821, 0.6153], ["Sc", 0.7614, 0.9288, 0.1914], ["O", 0.8107, 0.4148, 0.4175], ["Er", 0.8018, 0.216, 0.3778], ["O", 0.1259, 0.4325, 0.9837], ["Sc", 0.9524, 0.4421, 0.1002], ["Er", 0.4727, 0.354, 0.404], ["O", 0.9226, 0.4186, 0.674], ["Sc", 0.7122, 0.4486, 0.2502], ["Sc", 0.17, 0.5736, 0.3517], ["O", 0.7027, 0.2351, 0.6519], ["O", 0.0797, 0.8668, 0.5271], ["O", 0.6822, 0.5431, 0.708], ["O", 0.9837, 0.669, 0.6319], ["Sc", 0.1545, 0.7236, 0.6507], ["O", 0.1859, 0.0175, 0.7124], ["O", 0.9991, 0.6448, 0.3876], ["Sc", 0.0901, 0.037, 0.5585], ["O", 0.4567, 0.0458, 0.1179], ["O", 0.7107, 0.771, 0.8639], ["Sc", 0.9248, 0.7856, 0.4972], ["O", 0.7203, 0.0649, 0.4787], ["O", 0.9816, 0.1908, 0.453], ["O", 0.4718, 0.0389, 0.6236], ["O", 0.3491, 0.2872, 0.0432], ["O", 0.3226, 0.441, 0.3099], ["O", 0.5658, 0.4706, 0.1186], ["O", 0.8204, 0.8309, 0.3413], ["Sc", 0.5777, 0.1309, 0.2264], ["Sc", 0.4322, 0.8952, 0.2332], ["Sc", 0.2807, 0.5738, 0.9068], ["O", 0.3069, 0.6894, 0.3045], ["O", 0.0738, 0.6864, 0.1506], ["O", 0.8908, 0.0729, 0.971], ["O", 0.7876, 0.6482, 0.5195], ["Sc", 0.3735, 0.0906, 0.4726], ["O", 0.934, 0.6002, 0.8847], ["Sc", 0.114, 0.2769, 0.3637], ["Sc", 0.3588, 0.9571, 0.7395], ["O", 0.4202, 0.1524, 0.8372], ["O", 0.5737, 0.5266, 0.3527], ["O", 0.8546, 0.3219, 0.1892], ["Sc", 0.2418, 0.741, 0.1221], ["Er", 0.5496, 0.764, 0.9619], ["O", 0.7749, 0.102, 0.2153], ["Sc", 0.7736, 0.0608, 0.6551], ["Sc", 0.9153, 0.7036, 0.2288], ["Er", 0.0417, 0.0416, 0.8497], ["O", 0.4104, 0.2736, 0.5712], ["Sc", 0.9214, 0.5219, 0.5046], ["Sc", 0.2304, 0.3942, 0.1411], ["O", 0.6799, 0.0435, 0.8144], ["Sc", 0.8104, 0.2052, 0.0548], ["O", 0.8763, 0.8242, 0.0867], ["O", 0.0834, 0.4432, 0.2423], ["Sc", 0.2727, 0.2573, 0.8695], ["Sc", 0.6193, 0.5919, 0.5167], ["O", 0.6219, 0.2053, 0.0464], ["O", 0.2036, 0.1473, 0.4742], ["O", 0.8339, 0.5612, 0.1679], ["O", 0.9546, 0.1131, 0.6809], ["Sc", 0.6743, 0.8902, 0.4558], ["Sc", 0.0368, 0.4636, 0.8263], ["O", 0.4484, 0.6294, 0.8709], ["O", 0.4317, 0.1749, 0.3284], ["Er", 0.2679, 0.4442, 0.6234], ["O", 0.1799, 0.1261, 0.9488], ["Sc", 0.5147, 0.3471, 0.0038], ["Er", 0.762, 0.3695, 0.7749], ["Sc", 0.5255, 0.1977, 0.6953], ["Er", 0.2694, 0.101, 0.1166], ["Sc", 0.5432, 0.0508, 0.9485], ["Sc", 0.7923, 0.9206, 0.9205], ["O", 0.7987, 0.8736, 0.6068], ["O", 0.4708, 0.7436, 0.1423], ["O", 0.9572, 0.8646, 0.8459], ["O", 0.5502, 0.7555, 0.4905], ["Sc", 0.0072, 0.7374, 0.9704], ["O", 0.1037, 0.4077, 0.4985], ["O", 0.1717, 0.5641, 0.7527], ["Sc", 0.4451, 0.5777, 0.2171], ["O", 0.1436, 0.3133, 0.7391], ["O", 0.2302, 0.6223, 0.5221], ["O", 0.6037, 0.9479, 0.29], ["O", 0.6552, 0.9282, 0.0408], ["Er", 0.8154, 0.6914, 0.7314], ["O", 0.5816, 0.3551, 0.835], ["O", 0.3184, 0.8072, 0.6503], ["O", 0.8761, 0.3485, 0.9413], ["O", 0.4594, 0.5134, 0.5821], ["Sc", 0.5094, 0.5091, 0.7592], ["O", 0.2614, 0.9115, 0.1578], ["O", 0.1884, 0.7319, 0.9422], ["Sc", 0.3663, 0.7592, 0.4829], ["O", 0.3699, 0.9224, 0.4036], ["O", 0.6305, 0.2896, 0.3063], ["O", 0.3106, 0.5575, 0.0893], ["O", 0.4479, 0.9086, 0.8901], ["O", 0.1697, 0.229, 0.2077]]}, "run_times": ["r²SCAN and HSE06 on the channel's crystal in our DFT code (8 atoms): 26 s on 16 vCPUs (Intel Xeon).", "melt, quench and vibrations of the glass with PET-MAD, 6 runs (100 atoms): 1,855 to 2,934 s each on 4 vCPUs (AMD EPYC).", "r²SCAN relaxation of the glass in our DFT code, 6 runs (100 atoms): 151 to 517 s each on 16 vCPUs (AMD EPYC, Intel Xeon).", "levels of the glass in our DFT code, once with HSE06 and twice with dielectric-dependent PBE0, 6 runs (100 atoms): 275 to 512 s each on 16 vCPUs (AMD EPYC, Intel Xeon).", "melt and quench of the insulator on the channel with PET-MAD, 10 runs (219 atoms): 713 to 1,562 s each on 16 vCPUs (AMD EPYC, Intel Xeon).", "r²SCAN relaxation of the stack in our DFT code, 10 runs (219 atoms): 120 to 293 s each on 16 vCPUs (AMD EPYC, Intel Xeon)."]}